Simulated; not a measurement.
{"formula": "ZrIrZnAl", "space_group": "F-43m", "property": "relaxed structure and formation energy", "method": {"name": "r²SCAN", "program": "dft", "known_error": "On alloys and other crystals with few anions or none in our tests, it missed measured formation enthalpies by 0.05 eV per atom and volumes by 1.5% on average. Its competing phases and elements may have used any of our builds. Put on one zero, their energies agreed within 0.13 meV per atom in nine of ten, but about one magnetic run in fifty ended in another state."}, "notes": ["A learned potential took the relaxation's first steps, and DFT finished it. No distortion of lower symmetry was looked for, except any that an order of spins or orbitals brings, so the crystal may be unstable against one.", "The values with spin–orbit coupling rest on a further run, with no atom moved. All the others leave it out.", "The hull is built from a list of measured and predicted phases of these elements, in the same method. Most of those were relaxed by a learned potential and then loosely by DFT, which in a few left the potential's cell as it was.", "In our tests the cohesive energies of 22 transition metals missed by 0.4 eV per atom on average, and a compound carries its elements' errors in proportion.", "Our list of phases has no other structure of this formula, so none was compared.", "In an intermetallic compound, boride, carbide or silicide of a transition metal, the gap in r²SCAN can be too wide as well as too narrow."], "caution": "Some of these results are doubtful; see the notes after them.", "values": {"formation_energy_eV_per_atom": -0.727, "energy_above_hull_meV_per_atom": 75, "cohesive_energy_eV_per_atom": 5.2, "band_gap_eV": 0.12, "gap_is_direct": false, "least_direct_gap_eV": 1.05, "density_g_per_cm3": 9.8, "volume_Å3_per_atom": 15.92, "magnetic_order": "none", "formation_energy_with_spin_orbit_eV_per_atom": -0.723, "band_gap_with_spin_orbit_eV": 0.15, "least_direct_gap_with_spin_orbit_eV": 1.02, "dimensions_of_bonding": 3, "is_polar": false, "nearest_neighbours_Å": {"Ir–Al": 2.74, "Zr–Ir": 2.74, "Zr–Zn": 2.74}, "neighbours": {"Zr": "4 Ir at 2.74 Å, 4 Zn at 2.74 Å and 6 Al at 3.17 Å", "Ir": "4 Zr at 2.74 Å, 4 Al at 2.74 Å and 6 Zn at 3.17 Å", "Zn": "4 Zr at 2.74 Å, 4 Al at 2.74 Å and 6 Ir at 3.17 Å", "Al": "4 Ir at 2.74 Å, 4 Zn at 2.74 Å and 6 Zr at 3.17 Å"}, "lowest_mixture_of_other_formulas": [{"formula": "Zr6Ir5Al7", "space_group": "P6_3/mcm", "share_of_atoms": 0.507, "formation_energy_eV_per_atom": -1.01, "structure_is_by_analogy": true}, {"formula": "Zr5Zn39", "space_group": "C2/m", "share_of_atoms": 0.218, "formation_energy_eV_per_atom": -0.203, "structure_is_from": "the Materials Project"}, {"formula": "ZrIrZn", "space_group": "Cmcm", "share_of_atoms": 0.169, "formation_energy_eV_per_atom": -0.81, "structure_is_from": "Alexandria"}, {"formula": "IrAl", "space_group": "Pm-3m", "share_of_atoms": 0.106, "formation_energy_eV_per_atom": -1.037, "structure_is_from": "the Materials Project"}], "energy_above_that_mixture_meV_per_atom": 75}, "structure": {"cell": {"a": 6.339}, "sites": [["Zr", "4a", 0, 0, 0], ["Ir", "4c", 0.25, 0.25, 0.25], ["Zn", "4d", 0.75, 0.75, 0.75], ["Al", "4b", 0.5, 0.5, 0.5]], "relaxed_in": "r²SCAN", "before_relaxation": {"source": "a calculated one from the Alexandria database", "space_group": "F-43m", "cell": {"a": 6.386}, "sites": [["Zr", "4a", 0, 0, 0], ["Ir", "4c", 0.25, 0.25, 0.25], ["Zn", "4d", 0.75, 0.75, 0.75], ["Al", "4b", 0.5, 0.5, 0.5]]}}, "notes_on_the_results": {"notes": ["With a gap as narrow as this crystal's, r²SCAN can put the wrong valley lowest, as it does in Ge.", "The formation energy is relative to ω-Zr (lower in r²SCAN than its usual form), fcc Ir, hcp Zn and fcc Al.", "No moments survive from a start with parallel spins.", "The band gap is indirect, from L to X. The least direct gap lies at L."]}, "run_times": {"relaxation_and_ground_state": ["The learned potential PET-MAD, first guess at the structure, which DFT may not use (4 atoms): 14 s on 4 vCPUs (AMD EPYC).", "r²SCAN single point, 6 runs (4 atoms): from 5 s (5×5×5 k-mesh, spin-polarised) to 8 s (864 k-points) on 4 vCPUs (AMD EPYC), summing to 34 s.", "r²SCAN relaxation (4 atoms, 7×7×7 k-mesh, 5 steps): 7 s on 4 vCPUs (AMD EPYC).", "r²SCAN single point with band energies, 2 runs (4 atoms, 7×7×7 k-mesh): 5 s (bands at 74 k-points) and 5 s (bands at 6 k-points) on 4 vCPUs (AMD EPYC).", "r²SCAN+SOC single point with band energies (4 atoms, 6×6×6 k-mesh, bands at 9 k-points): 7 s on 4 vCPUs (AMD EPYC).", "Together these used 4.8 vCPU-minutes."]}}